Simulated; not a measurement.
{"formula": "CaCo2SiP", "space_group": "I4mm", "property": "magnetic ground state among collinear orders", "method": {"name": "r²SCAN", "program": "dft", "known_error": "On metals of V to Ni other than oxides and halides in our tests, it told rightly whether a magnet has a net moment or is an antiferromagnet in 82 of 96, made strong magnets' net moments 14% too large on average, and gave moments to 13 of 22 that have no magnetic order. Its competing phases and elements may have used one too. Put on one zero, their energies agreed within 0.13 meV per atom in nine of ten, but about one magnetic run in fifty ended in another state."}, "notes": ["The moments are spins alone, and a site's is that within a sphere whose radius is about 0.4 of its atom's shortest bond.", "r²SCAN puts the magnetic metals Cr, Fe and Co too low in energy beside many of their compounds, so one that has been made can seem unstable, most of all where that element is among its competing phases.", "Plain r²SCAN's moments in the antiferromagnetic metals that we tested were about right where the measured ones are large, but 1 to 2 μB too high where those are about 2 μB or less. Plain r²SCAN also gives moments, small or large, to many metals that have no magnetic order."], "caution": "Some of these results are doubtful; see the notes after them.", "values": {"magnetic_order": "antiferromagnetic", "kind_of_order_is_decided_in_this_method": true, "net_moment_μB_per_formula_unit": 0.0, "site_moments_μB": {"Co": [0.5, -0.5]}, "list_of_orders": [{"order": "spins opposed in none of the Co–Co pairs at 2.72 Å and half at 4.83 Å", "energy_meV_per_magnetic_atom": -2.8}, {"order": "spins opposed in none of the Co–Co pairs at 2.72 Å and all at 4.83 Å (0.4 μB on Co)", "energy_meV_per_magnetic_atom": -1.2}, {"order": "the ground state's order (spins opposed in half of the Co–Co pairs at 2.72 Å and all at 4.83 Å)", "energy_meV_per_magnetic_atom": -0.1}, {"order": "parallel spins (0.4 μB on Co)", "energy_meV_per_magnetic_atom": 0}]}, "structure": {"cell": {"a": 3.841, "c": 9.694}, "sites": [["Ca", "2a", 0, 0, 0], ["Co", "4b", 0, 0.5, 0.2443], ["Si", "2a", 0, 0, 0.3658], ["P", "2a", 0, 0, 0.6296]], "relaxed_in": "r²SCAN", "starting_structure": "a calculated one from the Open Quantum Materials Database"}, "ground_state": {"method": "r²SCAN", "program": "dft", "energy_above_hull_meV_per_atom": 21}, "notes_on_the_results": {"notes": ["By their coarse meshes of k-points, the list's energies can be several meV off.", "Spins are opposed in half of the Co–Co pairs at 2.72 Å and in all at 3.84 Å.", "This is the lowest state found from eight collinear starts. The list's distances and energies, per Co, are from rougher runs with fewer k-points, on the structure relaxed from parallel spins. With the two compared states relaxed and with the full k-points, this state lies 4.1 meV per Co below parallel spins. The order that is lowest in the list ends 3.9 meV per Co above this one. The list leaves out further states, from +1.1 up.", "In its magnetic order, a distortion strains the crystal by up to 0.9%, which is averaged out in the structure that is given."]}}